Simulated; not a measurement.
{"series": "Knocking atoms off a rearranged form of amorphous InGaZnO₄ with OH, then modified (added HCl: 8 in the cell, or 6.9 per nm²), along the normal", "what_changes": "the kicked atoms", "about": "These values are gathered from the members' own records, and the series may have further members that aren't given here. A pair of members is compared in the methods that have both. The methods disagree on it if two put it in opposite orders, each by more than any stated margin, and it's otherwise too close to tell if one is within that margin. Signs are counted likewise. A percentage is null where the mean size is within the margin. Agreement between methods doesn't show that they're right.", "quantities": [{"quantity": "the least kick that takes it off, in eV", "methods_and_checks": ["Molecular dynamics in r²SCAN in VASP, on few k-points, with each threshold found to within 3%. Where surfaces are compared, each has one site, chosen for its few bonds to the host, and beside a foreign atom if any is. It needn't be the easiest site. A group's atoms all get the same velocity, and the threshold for a recoil of just one of them could be quite different. A sample was searched again in other functionals. Three thresholds in r²SCAN were checked against electron-beam damage. A threshold's largest part is the energy to free an atom, which was checked by 24 elements' cohesive energies, without zero-point or spin–orbit terms. In r²SCAN those are a mean of 0.36 eV (6%) off, and the differences between elements 0.51 eV (25%), of which 94% have the right sign. The three thresholds meet the marks that were set beforehand, and those differences miss theirs, of 20%. Neither check has a surface of this sort, so it's unchecked."], "members": [{"member": "InCl from atom 69, with 6 bonds to O and Zn", "note": "InCl(OH)₂ leaves. It probably has to squeeze past another atom. Its own record lists doubts.", "r²SCAN": 11.0}, {"member": "ZnCl₂ from atom 78, with 2 bonds to Cl", "note": "Its own record lists doubts.", "r²SCAN": 2.77}]}, {"quantity": "the frozen removal energy, in eV", "methods_and_checks": ["In VASP, on few k-points. The energy to take the kicked atoms far away with every atom frozen, theirs and the slab's, as single points on the r²SCAN structure. The slab and the free atoms are each neutral, and each the lowest that a few starting spins led to. The other methods start from r²SCAN's electronic states, and only rVV10 has long-range dispersion. Nothing relaxes, so it's more than a desorption energy. It can't be measured."], "members": [{"member": "InCl from atom 69, with 6 bonds to O and Zn", "note": "Its own record lists doubts.", "r²SCAN": 9.23, "r²SCAN+rVV10": 9.66, "PBEsol": 8.83, "RPBE": 6.76, "HSE06": 9.32}, {"member": "ZnCl₂ from atom 78, with 2 bonds to Cl", "note": "Its own record lists doubts.", "r²SCAN": 3.17, "r²SCAN+rVV10": 3.46, "PBEsol": 3.12, "RPBE": 2.05, "HSE06": 2.83}], "agreement": {"margin": 0.1, "all methods": {"on_each_member's_sign": {"agree": 2, "disagree": 0}, "on_each_pair's_order": {"agree": 1, "disagree": 0}}, "r²SCAN+rVV10 against r²SCAN": {"on_each_member's_sign": {"agree": 2, "disagree": 0}, "on_each_pair's_order": {"agree": 1, "disagree": 0}, "mean_difference": 0.36, "mean_absolute_difference_as_percent_of_the_mean_size": 5.8, "mean_absolute_difference_in_changes_between_members_as_percent_of_their_mean_size": 2.3}, "PBEsol against r²SCAN": {"on_each_member's_sign": {"agree": 2, "disagree": 0}, "on_each_pair's_order": {"agree": 1, "disagree": 0}, "mean_difference": -0.225, "mean_absolute_difference_as_percent_of_the_mean_size": 3.6, "mean_absolute_difference_in_changes_between_members_as_percent_of_their_mean_size": 5.8}, "RPBE against r²SCAN": {"on_each_member's_sign": {"agree": 2, "disagree": 0}, "on_each_pair's_order": {"agree": 1, "disagree": 0}, "mean_difference": -1.8, "mean_absolute_difference_as_percent_of_the_mean_size": 29.0, "mean_absolute_difference_in_changes_between_members_as_percent_of_their_mean_size": 22.3}, "HSE06 against r²SCAN": {"on_each_member's_sign": {"agree": 2, "disagree": 0}, "on_each_pair's_order": {"agree": 1, "disagree": 0}, "mean_difference": -0.125, "mean_absolute_difference_as_percent_of_the_mean_size": 3.5, "mean_absolute_difference_in_changes_between_members_as_percent_of_their_mean_size": 7.1}}}]}